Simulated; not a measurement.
{"material": "CaTiO₃/LaAlO₃ on LSAT(001)", "family": "junctions of perovskite oxides", "design": {"substrate": "LSAT", "face": "001", "first": "CaTiO3", "second": "LaAlO3"}, "junction": "CaTiO₃/LaAlO₃ on LSAT(001)", "structure": "perovskite", "substrate": "LSAT", "face": "(001)", "method": {"program": "dft", "version": "0.2.0 for most permittivities and relaxations of superlattices", "settings": "PAW at 520 eV. Each layer is relaxed in r²SCAN as a strained bulk crystal. Its band edges are those of a dielectric-dependent hybrid, which is PBE0 with its share of exact exchange set once to the inverse of the layer's electronic permittivity in r²SCAN. r²SCAN adds the shifts from a finer k-mesh and from spin–orbit coupling. The potentials at the atoms of an r²SCAN superlattice line up the two layers, whose middles are held while the interfaces relax, and the barriers are the mean of its two interfaces'."}, "check_against_measurements": {"summary": "The barrier for holes was compared with five measured junctions (Schafranek et al., 2011; Treske et al., 2015; Baniecki et al., 2017; Kim et al., 2019; Hoffmann et al., 2026), which are too few for a verdict. Two of the five are photoemission values that their authors think 0.3 and 0.4 eV too small, and two more junctions were left out since laboratories disagree. Its mean error was 0.58 eV in a value, more than the measured values' mean size of 0.34 eV, and 0.43 eV in a change between two junctions, which beats predicting no change (0.73 eV) only through one of the five. Two barriers calculated as 1.1 eV were measured as 0.16 and 0.30 eV, and one calculated as −0.54 eV as 0.15 eV. HSE06, which hadn't been chosen beforehand, did better on the same five, with 0.37 eV in a value and 0.16 eV in a change. The barrier for electrons did worse than predicting no change, with a mean error of 1.2 eV on six junctions, whose values were derived from valence offsets and gaps, or from tunnelling fits that their authors call underestimates (Kim et al., 2017 and 2019; Cho et al., 2021). Alloys and the gaps are unchecked.", "properties": {"barrier for holes": {"bar": "missed, with too few cases, an error in a change of 0.43 eV, against a bar of 0.35 and 0.73 for predicting no change, and an error in a value of 0.58 eV, against a bar of 0.17", "least_change_taken_as_resolved": "0.75 eV"}}, "failed": {"barrier for electrons": "an error in a change of 0.83 eV, against a bar of 0.13 and 0.27 for predicting no change"}}, "warnings": "An alloy is one small ordered cell, the interfaces are undoped, and the atoms don't vibrate. Whether a layer could be grown, or would relax its strain, separate or take another structure, is untested. Each bulk layer keeps a centre of inversion, so a ferroelectric is calculated unpolarised. The superlattice's free planes can polarise. In five junctions with a titanate, barring their moves in the plane changed the r²SCAN line-up by up to 0.05 eV. Relaxed in the DFT code's r²SCAN, eleven alloys' lattice constants lay from 0.1% below to 0.8% above the interpolated ones, so an alloy's strains can be out by that much. Two B cations in equal amounts are in rock-salt order, whose gap may be far from a random alloy's. The layers share an AO plane at one interface and a BO₂ plane at the other, and the barriers are the mean of the two. Those planes leave no charge even where the cations' valences differ, so any electron gas is left out.", "definitions": "The barrier for electrons is the second layer's conduction edge less the first's, and that for holes is the first's valence edge less the second's. Of the four methods, the last is the result, and the only one that the check against measurements speaks of. The substrate only sets the lattice in the plane. Strain is positive under tension, against a lattice that in an alloy is interpolated linearly between calculated ones.", "barriers_from_the_first_layer_into_the_second_eV": {"r²SCAN": {"electrons": 1.567, "holes": -0.324}, "HSE06": {"electrons": 1.269, "holes": -0.216}, "dielectric-dependent hybrid": {"electrons": 1.467, "holes": 0.081}, "that hybrid with spin–orbit coupling": {"electrons": 1.472, "holes": 0.091}}, "calculated_alignment": "between straddling and staggered, as one barrier is under 0.1 eV", "layers": [{"material": "CaTiO₃", "is_an_ordered_model_of_an_alloy": false, "strains_along_the_cell_vectors_in_the_plane_percent": [1.15, 1.15], "principal_strains_in_the_plane_percent": [1.15, 1.15], "strain_along_the_growth_percent": -0.84, "mean_bonds_A": {"Ti–O": 1.965}, "mean_B_O_B_angles_degrees": {"in the plane": 155.6, "across the plane": 153.9}, "electronic_permittivity_r2scan": 5.66, "share_of_exact_exchange": 0.177, "orbitals_of_the_edges_r2scan": {"valence": {"O 2p": 0.993}, "conduction": {"O 2p": 0.025, "Ti 3d": 0.975}}, "gap_eV": {"r²SCAN": 2.752, "HSE06": 3.843, "dielectric-dependent hybrid": 3.9, "that hybrid with spin–orbit coupling": 3.886}, "structure_before_relaxing_A": {"symbols": ["O", "O", "O", "O", "O", "O", "O", "O", "O", "O", "O", "O", "Ti", "Ti", "Ti", "Ti", "Ca", "Ca", "Ca", "Ca"], "cell": [[5.463, 0.0, 0.0], [0.0, 5.463, 0.0], [0.0, 0.0, 7.585871]], "positions": [[1.229175, 1.502325, -0.189651], [3.960675, 1.229175, 0.189651], [1.502325, 4.233825, -0.189651], [4.233825, 3.960675, 0.189651], [0.273144, 0.0, 1.896468], [2.458356, 2.7315, 1.896468], [1.229175, 1.502325, 3.982586], [3.960675, 1.229175, 3.603284], [1.502325, 4.233825, 3.982586], [4.233825, 3.960675, 3.603284], [-0.273144, 0.0, 5.689403], [3.004644, 2.7315, 5.689403], [0.0, 0.0, 0.0], [2.7315, 2.7315, 0.0], [0.0, 0.0, 3.792935], [2.7315, 2.7315, 3.792935], [2.7315, 0.0, 1.896468], [0.0, 2.7315, 1.896468], [2.7315, 0.0, 5.689403], [0.0, 2.7315, 5.689403]]}, "structure_after_relaxing_A": {"symbols": ["O", "O", "O", "O", "O", "O", "O", "O", "O", "O", "O", "O", "Ti", "Ti", "Ti", "Ti", "Ca", "Ca", "Ca", "Ca"], "cell": [[5.463, 0.0, 0.0], [0.0, 5.463, 0.0], [0.0, 0.0, 7.573907]], "positions": [[1.16743, 1.565292, 7.265376], [3.89893, 1.166208, 0.308532], [1.56407, 4.296792, 7.265376], [4.29557, 3.897708, 0.308532], [0.427412, 0.101336, 1.893477], [2.304088, 2.832836, 1.893477], [1.16743, 1.565292, 4.095485], [3.89893, 1.166208, 3.478422], [1.56407, 4.296792, 4.095485], [4.29557, 3.897708, 3.478422], [5.035588, -0.101336, 5.68043], [3.158912, 2.630164, 5.68043], [0.0, -0.0, -0.0], [2.7315, 2.7315, -0.0], [0.0, 0.0, 3.786954], [2.7315, 2.7315, 3.786954], [2.771441, -0.208603, 1.893477], [-0.039941, 2.522897, 1.893477], [2.691559, 0.208603, 5.68043], [0.039941, 2.940103, 5.68043]]}}, {"material": "LaAlO₃", "is_an_ordered_model_of_an_alloy": false, "strains_along_the_cell_vectors_in_the_plane_percent": [1.86, 1.86], "principal_strains_in_the_plane_percent": [1.86, 1.86], "strain_along_the_growth_percent": -1.51, "mean_bonds_A": {"Al–O": 1.919}, "mean_B_O_B_angles_degrees": {"in the plane": 170.5, "across the plane": 165.8}, "electronic_permittivity_r2scan": 4.39, "share_of_exact_exchange": 0.228, "orbitals_of_the_edges_r2scan": {"valence": {"O 2p": 0.943, "La 5p": 0.005, "La 5d": 0.046}, "conduction": {"O 2s": 0.054, "O 2p": 0.026, "La 5d": 0.884, "La 4f": 0.033}}, "gap_eV": {"r²SCAN": 3.996, "HSE06": 4.895, "dielectric-dependent hybrid": 5.447, "that hybrid with spin–orbit coupling": 5.449}, "structure_before_relaxing_A": {"symbols": ["O", "O", "O", "O", "O", "O", "O", "O", "O", "O", "O", "O", "Al", "Al", "Al", "Al", "La", "La", "La", "La"], "cell": [[5.463, 0.0, 0.0], [0.0, 5.463, 0.0], [0.0, 0.0, 7.500398]], "positions": [[1.229175, 1.502325, -0.187521], [3.960675, 1.229175, 0.187521], [1.502325, 4.233825, -0.187521], [4.233825, 3.960675, 0.187521], [0.273135, 0.0, 1.875099], [2.458365, 2.7315, 1.875099], [1.229175, 1.502325, 3.937719], [3.960675, 1.229175, 3.562678], [1.502325, 4.233825, 3.937719], [4.233825, 3.960675, 3.562678], [-0.273135, 0.0, 5.625298], [3.004635, 2.7315, 5.625298], [0.0, 0.0, 0.0], [2.7315, 2.7315, 0.0], [0.0, 0.0, 3.750199], [2.7315, 2.7315, 3.750199], [2.7315, 0.0, 1.875099], [0.0, 2.7315, 1.875099], [2.7315, 0.0, 5.625298], [0.0, 2.7315, 5.625298]]}, "structure_after_relaxing_A": {"symbols": ["O", "O", "O", "O", "O", "O", "O", "O", "O", "O", "O", "O", "Al", "Al", "Al", "Al", "La", "La", "La", "La"], "cell": [[5.463, 0.0, 0.0], [0.0, 5.463, 0.0], [0.0, 0.0, 7.469454]], "positions": [[1.365302, 1.366309, 7.308407], [4.096802, 1.365191, 0.161047], [1.366198, 4.097809, 7.308407], [4.097698, 4.096691, 0.161047], [0.232575, 0.000103, 1.867364], [2.498925, 2.731603, 1.867364], [1.365302, 1.366309, 3.895774], [4.096802, 1.365191, 3.57368], [1.366198, 4.097809, 3.895774], [4.097698, 4.096691, 3.57368], [5.230425, -0.000103, 5.602091], [2.964075, 2.731397, 5.602091], [0.0, 0.0, 0.0], [2.7315, 2.7315, 0.0], [0.0, 0.0, 3.734727], [2.7315, 2.7315, 3.734727], [2.729962, -0.000372, 1.867364], [0.001538, 2.731128, 1.867364], [2.733038, 0.000372, 5.602091], [-0.001538, 2.731872, 5.602091]]}}], "superlattice": {"thicknesses_A": {"CaTiO₃": 20.8, "LaAlO₃": 24.3}, "atoms_held": [1, 3, 6, 8, 11, 14, 17, 20, 23, 26, 29, 31, 34, 36, 39, 42, 45, 48, 51, 53, 56, 59, 63, 66, 70, 73, 76, 79, 82, 85, 89, 92, 95, 98, 102, 105, 108, 111, 115, 118], "structure_before_relaxing_A": {"symbols": ["O", "O", "O", "O", "O", "O", "O", "O", "O", "O", "O", "O", "O", "O", "O", "O", "O", "O", "O", "O", "O", "O", "O", "O", "O", "O", "O", "O", "O", "O", "O", "O", "O", "Ti", "Ti", "Ti", "Ti", "Ti", "Ti", "Ti", "Ti", "Ti", "Ti", "Ti", "Ca", "Ca", "Ca", "Ca", "Ca", "Ca", "Ca", "Ca", "Ca", "Ca", "Ca", "O", "O", "O", "O", "O", "O", "O", "O", "O", "O", "O", "O", "O", "O", "O", "O", "O", "O", "O", "O", "O", "O", "O", "O", "O", "O", "O", "O", "O", "O", "O", "O", "O", "O", "O", "O", "O", "O", "O", "Al", "Al", "Al", "Al", "Al", "Al", "Al", "Al", "Al", "Al", "Al", "Al", "Al", "La", "La", "La", "La", "La", "La", "La", "La", "La", "La", "La", "La", "La"], "cell": [[5.463, 0.0, 0.0], [0.0, 5.463, 0.0], [0.0, 0.0, 45.10397]], "positions": [[1.16743, 1.565292, 44.795439], [1.16743, 1.565292, 7.265376], [1.16743, 1.565292, 14.839283], [3.89893, 1.166208, 7.882439], [3.89893, 1.166208, 15.456346], [1.56407, 4.296792, 44.795439], [1.56407, 4.296792, 7.265376], [1.56407, 4.296792, 14.839283], [4.29557, 3.897708, 7.882439], [4.29557, 3.897708, 15.456346], [0.427412, 0.101336, 1.893477], [0.427412, 0.101336, 9.467384], [0.427412, 0.101336, 17.041291], [2.304088, 2.832836, 1.893477], [2.304088, 2.832836, 9.467384], [2.304088, 2.832836, 17.041291], [1.16743, 1.565292, 4.095485], [1.16743, 1.565292, 11.669392], [1.16743, 1.565292, 19.243299], [3.89893, 1.166208, 3.478422], [3.89893, 1.166208, 11.052329], [3.89893, 1.166208, 18.626236], [1.56407, 4.296792, 4.095485], [1.56407, 4.296792, 11.669392], [1.56407, 4.296792, 19.243299], [4.29557, 3.897708, 3.478422], [4.29557, 3.897708, 11.052329], [4.29557, 3.897708, 18.626236], [5.035588, 5.361664, 5.68043], [5.035588, 5.361664, 13.254337], [3.158912, 2.630164, 5.68043], [3.158912, 2.630164, 13.254337], [3.158912, 2.630164, 20.828244], [0.0, 0.0, -0.0], [0.0, 0.0, 7.573907], [0.0, 0.0, 15.147814], [2.7315, 2.7315, 7.573907], [2.7315, 2.7315, 15.147814], [0.0, 0.0, 3.786954], [0.0, 0.0, 11.360861], [0.0, 0.0, 18.934768], [2.7315, 2.7315, 3.786954], [2.7315, 2.7315, 11.360861], [2.7315, 2.7315, 18.934768], [2.771441, 5.254397, 1.893477], [2.771441, 5.254397, 9.467384], [2.771441, 5.254397, 17.041291], [5.423059, 2.522897, 1.893477], [5.423059, 2.522897, 9.467384], [5.423059, 2.522897, 17.041291], [2.691559, 0.208603, 5.68043], [2.691559, 0.208603, 13.254337], [0.039941, 2.940103, 5.68043], [0.039941, 2.940103, 13.254337], [0.039941, 2.940103, 20.828244], [1.365302, 1.366309, 22.534561], [1.365302, 1.366309, 30.004015], [1.365302, 1.366309, 37.473469], [4.096802, 1.365191, 22.856655], [4.096802, 1.365191, 30.326109], [4.096802, 1.365191, 37.795563], [4.096802, 1.365191, 0.161047], [1.366198, 4.097809, 22.534561], [1.366198, 4.097809, 30.004015], [1.366198, 4.097809, 37.473469], [4.097698, 4.096691, 22.856655], [4.097698, 4.096691, 30.326109], [4.097698, 4.096691, 37.795563], [4.097698, 4.096691, 0.161047], [0.232575, 0.000103, 24.562972], [0.232575, 0.000103, 32.032426], [0.232575, 0.000103, 39.50188], [2.498925, 2.731603, 24.562972], [2.498925, 2.731603, 32.032426], [2.498925, 2.731603, 39.50188], [1.365302, 1.366309, 26.591382], [1.365302, 1.366309, 34.060836], [1.365302, 1.366309, 41.53029], [4.096802, 1.365191, 26.269288], [4.096802, 1.365191, 33.738742], [4.096802, 1.365191, 41.208196], [1.366198, 4.097809, 26.591382], [1.366198, 4.097809, 34.060836], [1.366198, 4.097809, 41.53029], [4.097698, 4.096691, 26.269288], [4.097698, 4.096691, 33.738742], [4.097698, 4.096691, 41.208196], [5.230425, 5.462897, 20.828245], [5.230425, 5.462897, 28.297699], [5.230425, 5.462897, 35.767153], [5.230425, 5.462897, 43.236607], [2.964075, 2.731397, 28.297699], [2.964075, 2.731397, 35.767153], [2.964075, 2.731397, 43.236607], [0.0, 0.0, 22.695608], [0.0, 0.0, 30.165062], [0.0, 0.0, 37.634516], [2.7315, 2.7315, 22.695608], [2.7315, 2.7315, 30.165062], [2.7315, 2.7315, 37.634516], [2.7315, 2.7315, -0.0], [0.0, 0.0, 26.430335], [0.0, 0.0, 33.899789], [0.0, 0.0, 41.369243], [2.7315, 2.7315, 26.430335], [2.7315, 2.7315, 33.899789], [2.7315, 2.7315, 41.369243], [2.729962, 5.462628, 24.562972], [2.729962, 5.462628, 32.032426], [2.729962, 5.462628, 39.50188], [0.001538, 2.731128, 24.562972], [0.001538, 2.731128, 32.032426], [0.001538, 2.731128, 39.50188], [2.733038, 0.000372, 20.828245], [2.733038, 0.000372, 28.297699], [2.733038, 0.000372, 35.767153], [2.733038, 0.000372, 43.236607], [5.461462, 2.731872, 28.297699], [5.461462, 2.731872, 35.767153], [5.461462, 2.731872, 43.236607]]}, "structure_after_relaxing_A": {"symbols": ["O", "O", "O", "O", "O", "O", "O", "O", "O", "O", "O", "O", "O", "O", "O", "O", "O", "O", "O", "O", "O", "O", "O", "O", "O", "O", "O", "O", "O", "O", "O", "O", "O", "Ti", "Ti", "Ti", "Ti", "Ti", "Ti", "Ti", "Ti", "Ti", "Ti", "Ti", "Ca", "Ca", "Ca", "Ca", "Ca", "Ca", "Ca", "Ca", "Ca", "Ca", "Ca", "O", "O", "O", "O", "O", "O", "O", "O", "O", "O", "O", "O", "O", "O", "O", "O", "O", "O", "O", "O", "O", "O", "O", "O", "O", "O", "O", "O", "O", "O", "O", "O", "O", "O", "O", "O", "O", "O", "O", "Al", "Al", "Al", "Al", "Al", "Al", "Al", "Al", "Al", "Al", "Al", "Al", "Al", "La", "La", "La", "La", "La", "La", "La", "La", "La", "La", "La", "La", "La"], "cell": [[5.463, 0.0, 0.0], [0.0, 5.463, 0.0], [0.0, 0.0, 45.10397]], "positions": [[1.277173, 1.472164, 44.868109], [1.16743, 1.565292, 7.265376], [1.146973, 1.580844, 14.836925], [3.89893, 1.166208, 7.882439], [3.863897, 1.161388, 15.452702], [1.483886, 4.177306, 44.881951], [1.56407, 4.296792, 7.265376], [1.553969, 4.319964, 14.850483], [4.29557, 3.897708, 7.882439], [4.297232, 3.890378, 15.459403], [0.413487, 0.089417, 1.914359], [0.427412, 0.101336, 9.467384], [0.404738, 0.136143, 17.035539], [2.360997, 2.801955, 1.891809], [2.304088, 2.832836, 9.467384], [2.313974, 2.824185, 17.035221], [1.167084, 1.577616, 4.092276], [1.16743, 1.565292, 11.669392], [1.144786, 1.61656, 19.228991], [3.908456, 1.133934, 3.48874], [3.89893, 1.166208, 11.052329], [3.854221, 1.142569, 18.684384], [1.600958, 4.305487, 4.084336], [1.56407, 4.296792, 11.669392], [1.608544, 4.351854, 19.126952], [4.339626, 3.882319, 3.49432], [4.29557, 3.897708, 11.052329], [4.323439, 3.902967, 18.645922], [5.037335, 5.359486, 5.687054], [5.035588, 5.361664, 13.254337], [3.157838, 2.620207, 5.684884], [3.158912, 2.630164, 13.254337], [3.051268, 2.747716, 20.828083], [-0.00975, -0.035192, 0.089984], [0.0, 0.0, 7.573907], [0.047979, -0.026688, 15.134639], [2.7315, 2.7315, 7.573907], [2.773008, 2.679978, 15.158586], [-0.084136, -0.007081, 3.807163], [0.0, 0.0, 11.360861], [-0.003313, -0.098335, 18.921929], [2.653702, 2.752161, 3.768512], [2.7315, 2.7315, 11.360861], [2.683497, 2.642022, 18.941787], [2.742994, 5.271252, 1.897845], [2.771441, 5.254397, 9.467384], [2.766257, 5.209741, 17.028232], [5.419104, 2.537899, 1.899451], [5.423059, 2.522897, 9.467384], [5.433704, 2.496709, 17.040056], [2.672168, 0.226804, 5.685669], [2.691559, 0.208603, 13.254337], [0.016112, 2.931873, 5.684929], [0.039941, 2.940103, 13.254337], [-0.01719, 2.754011, 20.980846], [1.380194, 1.357923, 22.516321], [1.365302, 1.366309, 30.004015], [1.362667, 1.370471, 37.470463], [4.110627, 1.380509, 22.865283], [4.096802, 1.365191, 30.326109], [4.095145, 1.36479, 37.797383], [3.966513, 1.238142, 0.238789], [1.3534, 4.086101, 22.539172], [1.366198, 4.097809, 30.004015], [1.369365, 4.101829, 37.470599], [4.068199, 4.130957, 22.894763], [4.097698, 4.096691, 30.326109], [4.100132, 4.096377, 37.797384], [4.207621, 3.949144, 0.240384], [0.242936, 0.015166, 24.57088], [0.232575, 0.000103, 32.032426], [0.241903, -0.000136, 39.495961], [2.491805, 2.717936, 24.571256], [2.498925, 2.731603, 32.032426], [2.490126, 2.730959, 39.5021], [1.364811, 1.371213, 26.607893], [1.365302, 1.366309, 34.060836], [1.381549, 1.351956, 41.539288], [4.097063, 1.366078, 26.278537], [4.096802, 1.365191, 33.738742], [4.117627, 1.386494, 41.189484], [1.373168, 4.105145, 26.59509], [1.366198, 4.097809, 34.060836], [1.351579, 4.084655, 41.540655], [4.104093, 4.095594, 26.268178], [4.097698, 4.096691, 33.738742], [4.07916, 4.117173, 41.187152], [5.197051, 5.402522, 20.828437], [5.229175, 5.459341, 28.300973], [5.230425, 5.462897, 35.767153], [5.196904, 5.447075, 43.213603], [2.966937, 2.736674, 28.301032], [2.964075, 2.731397, 35.767153], [3.009162, 2.714328, 43.252849], [0.001385, 0.002723, 22.711081], [0.0, 0.0, 30.165062], [0.001944, 0.001859, 37.629905], [2.731124, 2.74185, 22.708951], [2.7315, 2.7315, 30.165062], [2.730193, 2.733642, 37.633266], [2.71608, 2.702245, 0.054046], [0.002863, 0.004619, 26.435906], [0.0, 0.0, 33.899789], [-0.004691, 0.003211, 41.346902], [2.732193, 2.734054, 26.435756], [2.7315, 2.7315, 33.899789], [2.738916, 2.738756, 41.372053], [2.731875, 5.473737, 24.588], [2.729962, 5.462628, 32.032426], [2.732231, 5.470136, 39.495548], [0.001049, 2.737995, 24.550945], [0.001538, 2.731128, 32.032426], [0.002513, 2.737641, 39.494838], [2.730069, 0.020439, 20.935578], [2.734219, 0.002259, 28.302599], [2.733038, 0.000372, 35.767153], [2.720735, 0.033213, 43.235269], [5.462012, 2.735331, 28.294669], [5.461462, 2.731872, 35.767153], [5.463317, 2.749355, 43.231834]]}}, "run_times": ["r²SCAN relaxation of a strained layer in the DFT code, 4 runs (20 atoms): 21 to 30 s each on 16 vCPUs (AMD EPYC).", "r²SCAN bands and permittivity of a strained layer in the DFT code, 2 runs (20 atoms): 78 to 117 s each on 16 vCPUs (AMD EPYC, Intel Xeon).", "r²SCAN, HSE06, dielectric-dependent hybrid and spin–orbit levels of a strained layer in the DFT code, 2 runs (20 atoms): 139 to 176 s each on 16 vCPUs (Intel Xeon).", "r²SCAN relaxation of the superlattice (120 atoms): 209 s on 16 vCPUs (AMD EPYC)."]}